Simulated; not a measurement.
{"formula": "Ba2TbReO6", "space_group": "Fm-3m", "property": "Bader charges", "method": {"name": "r²SCAN, with Bader's analysis of the density", "program": "our DFT code", "known_error": "In our tests on ten compounds of lanthanides with 4f in the core, our DFT code's charge on the lanthanide was 0.03 to 0.08 e higher than VASP's, and no other element's differed by more."}, "notes": ["A Bader charge is not an oxidation state: in a salt it's usually smaller, and in an alloy it also counts how the atoms share the space.", "Our own script averages the atoms' charges, and gives any maximum of the density on a bond between two like atoms of a non-metal or metalloid to those atoms.", "Electrons between the atoms, as in an electride, count as an atom's unless the density has a maximum there.", "The values leave out spin–orbit coupling.", "The remaining notes are on the crystal's structure and ground state.", "Tb is calculated as trivalent, with its 4f electrons held in the core, so their moment and levels are left out. Its PAW file is pslibrary's, regenerated with an added f projector that was set by agreement with VASP.", "Without a U, r²SCAN can turn an insulating oxide or halide with moments into a metal.", "The ground state's values with spin–orbit coupling are our DFT code's without it, plus the changes that VASP finds in r²SCAN, since our DFT code can't add it with our PAW files that hold 4f electrons in the core.", "The magnetic orders were compared without spin–orbit coupling, which is strong on Re, and can change which is lowest.", "r²SCAN can give a metal moments that are too large, or that the real one lacks, and can choose the wrong order."], "caution": "The crystal's structure or ground state is in some doubt; see the notes after the results.", "structure": {"cell": {"a": 8.405}, "sites": [["Ba", "8c", 0.25, 0.25, 0.25], ["Tb", "4a", 0, 0, 0], ["Re", "4b", 0.5, 0.5, 0.5], ["O", "24e", 0.2665, 0, 0]], "relaxed_in": "r²SCAN", "starting_structure": "a calculated one from the Open Quantum Materials Database"}, "values": {"mean_charges_e": {"Ba": 1.58, "Tb": 2.12, "Re": 2.58, "O": -1.31}, "mean_basin_volumes_Å3": {"Ba": 22.8, "Tb": 13.2, "Re": 10.0, "O": 13.3}}, "ground_state": {"method": "r²SCAN", "program": "our DFT code", "energy_above_hull_meV_per_atom": 0, "magnetic_order_without_4f_moments": "antiferromagnetic"}, "notes_on_the_results": {"notes": ["The remaining notes are on the crystal's structure and ground state.", "The Re ions lie on a symmetry axis and, by a rough count from the net moment, may have their d level partly filled. Uniform strains that split it led to no clearly lower state, but no run started from a Jahn–Teller distortion that alternates from ion to ion. So r²SCAN could have missed a gap that needs such a distortion, or an order of the orbitals or charges.", "Spin–orbit coupling takes the ground state's density of states at the Fermi level from 0.41 to 0.29 per eV per atom."]}, "run_times": {"this_property": ["Our DFT code, r²SCAN single point with Bader charges (20 atoms, 338 k-points, spin-polarised): 45 s on 16 vCPUs (AMD EPYC)."]}}